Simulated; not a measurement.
{"formula": "BaAg(CO3)2", "space_group": "C2/c", "property": "infrared spectrum", "method": {"name": "r²SCAN, from the harmonic vibrations at Γ and the Born charges, with those charges from Berry phases, and with the electronic permittivity in HSE06", "program": "dft", "known_error": "In our tests of r²SCAN on 200 measured infrared and Raman lines of 41 crystals, half of the frequencies were within 1.6% and nine in ten within 7%, soft ones worst, but no intensity was compared with a measurement; none of those tests was on a magnet."}, "notes": ["In our tests HSE06's electronic permittivity was 5% below the measured one in MnO, and 7 to 25% below PBEsol+U's in four oxides.", "By symmetry, the optical modes are 14Ag + 16Bg, seen in Raman spectra alone; and 13Au + 14Bu, seen in infrared spectra alone.", "Only a few kinds of bond are examined in naming a mode's motion, so it may also stretch others.", "The lines are at their harmonic, transverse frequencies. Stability away from Γ wasn't calculated. Intensities are areas, averaged over directions and for a mole of the formula as it's written. A relative one has the largest as 100, and is null where symmetry forbids the line. Brackets give the direction of the field that is absorbed. Only the main shares of the kinetic energy are given.", "The remaining notes are on the crystal's structure and ground state.", "r²SCAN can choose the wrong magnetic order, or give one to a crystal that really has none."], "caution": "The crystal's structure or ground state is in some doubt; see the notes after the results.", "structure": {"cell": {"a": 8.801, "b": 9.306, "c": 6.507, "beta": 104}, "sites": [["Ag", "4e", 0, 0.1065, 0.25], ["Ba", "4e", 0, 0.6662, 0.25], ["C", "8f", 0.2224, 0.3682, 0.3239], ["O", "8f", 0.1383, 0.5775, -0.0655], ["O", "8f", 0.1383, 0.0863, 0.6731], ["O", "8f", 0.1776, 0.2566, 0.201]], "relaxed_in": "r²SCAN", "starting_structure": "a calculated one from the Alexandria database"}, "values": {"infrared_active_lines": 27, "strongest_line_cm-1": 1274, "its_intensity_km_per_mol": 3731, "total_intensity_km_per_mol": 9462, "highest_polar_longitudinal_frequency_cm-1": 1549, "lines": [{"frequency_cm-1": 52, "symmetry": "Bu (⊥ b)", "relative_intensity": 0, "raman_active": false, "kinetic_energy": "Ag 52%, O 33%"}, {"frequency_cm-1": 55, "symmetry": "Bg", "relative_intensity": null, "raman_active": true, "kinetic_energy": "Ba 48%, Ag 37%"}, {"frequency_cm-1": 65, "symmetry": "Ag", "relative_intensity": null, "raman_active": true, "kinetic_energy": "Ag 34%, Ba 30%, O 29%"}, {"frequency_cm-1": 68, "symmetry": "Bu (⊥ b)", "relative_intensity": 0, "raman_active": false, "kinetic_energy": "Ba 51%, Ag 23%, O 22%"}, {"frequency_cm-1": 83, "symmetry": "Bg", "relative_intensity": null, "raman_active": true, "kinetic_energy": "Ag 76%"}, {"frequency_cm-1": 84, "symmetry": "Bg", "relative_intensity": null, "raman_active": true, "kinetic_energy": "Ba 44%, Ag 44%"}, {"frequency_cm-1": 104, "symmetry": "Bg", "relative_intensity": null, "raman_active": true, "kinetic_energy": "Ba 67%, O 25%"}, {"frequency_cm-1": 108, "symmetry": "Ag", "relative_intensity": null, "raman_active": true, "kinetic_energy": "Ba 48%, O 31%, Ag 16%"}, {"frequency_cm-1": 110, "symmetry": "Au (∥ b)", "relative_intensity": 0, "raman_active": false, "kinetic_energy": "Ag 42%, Ba 39%, O 15%"}, {"frequency_cm-1": 112, "symmetry": "Ag", "relative_intensity": null, "raman_active": true, "kinetic_energy": "O 64%, Ag 25%"}, {"frequency_cm-1": 115, "symmetry": "Bu (⊥ b)", "relative_intensity": 4, "raman_active": false, "kinetic_energy": "O 38%, Ag 29%, Ba 27%"}, {"frequency_cm-1": 119, "symmetry": "Bg", "relative_intensity": null, "raman_active": true, "kinetic_energy": "O 71%, Ba 16%"}, {"frequency_cm-1": 130, "symmetry": "Au (∥ b)", "relative_intensity": 0, "raman_active": false, "kinetic_energy": "O 82%", "motion": "shifts CO₃ groups"}, {"frequency_cm-1": 145, "symmetry": "Bu (⊥ b)", "relative_intensity": 4, "raman_active": false, "kinetic_energy": "O 70%"}, {"frequency_cm-1": 155, "symmetry": "Bg", "relative_intensity": null, "raman_active": true, "kinetic_energy": "O 77%", "motion": "shifts CO₃ groups"}, {"frequency_cm-1": 169, "symmetry": "Ag", "relative_intensity": null, "raman_active": true, "kinetic_energy": "O 86%", "motion": "turns CO₃ groups"}, {"frequency_cm-1": 173, "symmetry": "Bg", "relative_intensity": null, "raman_active": true, "kinetic_energy": "O 93%", "motion": "turns CO₃ groups"}, {"frequency_cm-1": 173, "symmetry": "Au (∥ b)", "relative_intensity": 3, "raman_active": false, "kinetic_energy": "O 80%"}, {"frequency_cm-1": 191, "symmetry": "Ag", "relative_intensity": null, "raman_active": true, "kinetic_energy": "O 94%", "motion": "turns CO₃ groups"}, {"frequency_cm-1": 198, "symmetry": "Bu (⊥ b)", "relative_intensity": 0, "raman_active": false, "kinetic_energy": "O 81%"}, {"frequency_cm-1": 208, "symmetry": "Au (∥ b)", "relative_intensity": 0, "raman_active": false, "kinetic_energy": "O 85%"}, {"frequency_cm-1": 215, "symmetry": "Bu (⊥ b)", "relative_intensity": 10, "raman_active": false, "kinetic_energy": "O 69%"}, {"frequency_cm-1": 215, "symmetry": "Bg", "relative_intensity": null, "raman_active": true, "kinetic_energy": "O 83%"}, {"frequency_cm-1": 223, "symmetry": "Ag", "relative_intensity": null, "raman_active": true, "kinetic_energy": "O 71%", "motion": "shifts CO₃ groups"}, {"frequency_cm-1": 228, "symmetry": "Bu (⊥ b)", "relative_intensity": 0, "raman_active": false, "kinetic_energy": "O 97%", "motion": "turns CO₃ groups"}, {"frequency_cm-1": 228, "symmetry": "Bg", "relative_intensity": null, "raman_active": true, "kinetic_energy": "O 80%", "motion": "shifts CO₃ groups"}, {"frequency_cm-1": 235, "symmetry": "Au (∥ b)", "relative_intensity": 0, "raman_active": false, "kinetic_energy": "O 81%", "motion": "shifts CO₃ groups"}, {"frequency_cm-1": 255, "symmetry": "Ag", "relative_intensity": null, "raman_active": true, "kinetic_energy": "O 87%"}, {"frequency_cm-1": 276, "symmetry": "Au (∥ b)", "relative_intensity": 6, "raman_active": false, "kinetic_energy": "O 82%", "motion": "turns CO₃ groups"}, {"frequency_cm-1": 299, "symmetry": "Bu (⊥ b)", "relative_intensity": 4, "raman_active": false, "kinetic_energy": "O 79%", "motion": "stretches Ag–O"}, {"frequency_cm-1": 303, "symmetry": "Ag", "relative_intensity": null, "raman_active": true, "kinetic_energy": "O 77%", "motion": "stretches Ag–O"}, {"frequency_cm-1": 303, "symmetry": "Bg", "relative_intensity": null, "raman_active": true, "kinetic_energy": "O 78%", "motion": "stretches Ag–O"}, {"frequency_cm-1": 306, "symmetry": "Au (∥ b)", "relative_intensity": 0, "raman_active": false, "kinetic_energy": "O 90%", "motion": "turns CO₃ groups"}, {"frequency_cm-1": 659, "symmetry": "Bg", "relative_intensity": null, "raman_active": true, "kinetic_energy": "O 91%", "motion": "bends CO₃ groups"}, {"frequency_cm-1": 660, "symmetry": "Bu (⊥ b)", "relative_intensity": 0, "raman_active": false, "kinetic_energy": "O 91%", "motion": "bends CO₃ groups"}, {"frequency_cm-1": 661, "symmetry": "Bu (⊥ b)", "relative_intensity": 1, "raman_active": false, "kinetic_energy": "O 92%", "motion": "bends CO₃ groups"}, {"frequency_cm-1": 662, "symmetry": "Bg", "relative_intensity": null, "raman_active": true, "kinetic_energy": "O 92%", "motion": "bends CO₃ groups"}, {"frequency_cm-1": 665, "symmetry": "Ag", "relative_intensity": null, "raman_active": true, "kinetic_energy": "O 91%", "motion": "bends CO₃ groups"}, {"frequency_cm-1": 668, "symmetry": "Au (∥ b)", "relative_intensity": 0, "raman_active": false, "kinetic_energy": "O 91%", "motion": "bends CO₃ groups"}, {"frequency_cm-1": 680, "symmetry": "Au (∥ b)", "relative_intensity": 0, "raman_active": false, "kinetic_energy": "O 93%", "motion": "bends CO₃ groups"}, {"frequency_cm-1": 682, "symmetry": "Ag", "relative_intensity": null, "raman_active": true, "kinetic_energy": "O 92%", "motion": "bends CO₃ groups"}, {"frequency_cm-1": 830, "symmetry": "Bu (⊥ b)", "relative_intensity": 5, "raman_active": false, "kinetic_energy": "C 79%, O 21%", "motion": "bends CO₃ groups"}, {"frequency_cm-1": 830, "symmetry": "Au (∥ b)", "relative_intensity": 0, "raman_active": false, "kinetic_energy": "C 78%, O 22%", "motion": "bends CO₃ groups"}, {"frequency_cm-1": 843, "symmetry": "Bg", "relative_intensity": null, "raman_active": true, "kinetic_energy": "C 79%, O 21%", "motion": "bends CO₃ groups"}, {"frequency_cm-1": 845, "symmetry": "Ag", "relative_intensity": null, "raman_active": true, "kinetic_energy": "C 79%, O 21%", "motion": "bends CO₃ groups"}, {"frequency_cm-1": 1051, "symmetry": "Au (∥ b)", "relative_intensity": 1, "raman_active": false, "kinetic_energy": "O 97%", "motion": "stretches C–O symmetrically"}, {"frequency_cm-1": 1052, "symmetry": "Bu (⊥ b)", "relative_intensity": 9, "raman_active": false, "kinetic_energy": "O 98%", "motion": "stretches C–O symmetrically"}, {"frequency_cm-1": 1053, "symmetry": "Bg", "relative_intensity": null, "raman_active": true, "kinetic_energy": "O 98%", "motion": "stretches C–O symmetrically"}, {"frequency_cm-1": 1053, "symmetry": "Ag", "relative_intensity": null, "raman_active": true, "kinetic_energy": "O 96%", "motion": "stretches C–O symmetrically"}, {"frequency_cm-1": 1263, "symmetry": "Bg", "relative_intensity": null, "raman_active": true, "kinetic_energy": "C 73%, O 27%", "motion": "stretches C–O antisymmetrically"}, {"frequency_cm-1": 1274, "symmetry": "Ag", "relative_intensity": null, "raman_active": true, "kinetic_energy": "C 71%, O 29%", "motion": "stretches C–O antisymmetrically"}, {"frequency_cm-1": 1274, "symmetry": "Bu (⊥ b)", "relative_intensity": 100, "raman_active": false, "kinetic_energy": "C 74%, O 26%", "motion": "stretches C–O antisymmetrically"}, {"frequency_cm-1": 1282, "symmetry": "Au (∥ b)", "relative_intensity": 55, "raman_active": false, "kinetic_energy": "C 72%, O 28%", "motion": "stretches C–O antisymmetrically"}, {"frequency_cm-1": 1491, "symmetry": "Bu (⊥ b)", "relative_intensity": 43, "raman_active": false, "kinetic_energy": "C 70%, O 30%", "motion": "stretches C–O antisymmetrically"}, {"frequency_cm-1": 1496, "symmetry": "Bg", "relative_intensity": null, "raman_active": true, "kinetic_energy": "C 70%, O 30%", "motion": "stretches C–O antisymmetrically"}, {"frequency_cm-1": 1525, "symmetry": "Au (∥ b)", "relative_intensity": 3, "raman_active": false, "kinetic_energy": "C 70%, O 30%", "motion": "stretches C–O antisymmetrically"}, {"frequency_cm-1": 1528, "symmetry": "Ag", "relative_intensity": null, "raman_active": true, "kinetic_energy": "C 69%, O 31%", "motion": "stretches C–O antisymmetrically"}]}, "ground_state": {"method": "r²SCAN", "program": "dft", "energy_above_hull_meV_per_atom": 34, "magnetic_order": "antiferromagnetic"}, "notes_on_the_results": {"notes": ["The Born charges, as means over directions and each element's atoms, are 2.48 for Ag, 2.85 for Ba, 2.24 for C and −1.64 for O. A line's dipole needn't follow from the mean Born charges, since their principal values run from 1.46 to 3.36 for Ag, from 0.16 to 4.35 for C and from −5.20 to −0.60 for O.", "The remaining notes are on the crystal's structure and ground state.", "The crystal's relaxation moved far from the starting structure.", "Without a U, the gap in r²SCAN of a compound with moments on an open d shell can be several times too narrow."]}, "run_times": {"this_property": ["r²SCAN finite-difference Γ-point phonons with their ground state (40 atoms, 72 k-points, spin-polarised): 19 min on 16 vCPUs (AMD EPYC).", "r²SCAN single point with Berry-phase polarisation, 31 runs (40 atoms, 120 k-points, spin-polarised): 39 s to 3.0 min each on 16 vCPUs, summing to 51 min.", "HSE06 single point (40 atoms, 20 k-points, spin-polarised): 88 s on 16 vCPUs (AMD EPYC).", "HSE06 DFPT permittivity and Born charges with their ground state (40 atoms, 20 k-points, further k-points of its own for the field's response, spin-polarised): 13 min on 32 vCPUs (AMD EPYC).", "Together these used 26 vCPU-hours."]}}